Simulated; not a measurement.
{"formula": "Cd7ZnTe8", "space_group": "F-43m", "property": "point defect", "of": {"defect": "interstitial Cd"}, "method": {"name": "r²SCAN+rVV10 supercell at one k-point, searched from several starting structures in PBEsol, corrected for its size, and set against HSE06's band edges", "program": "VASP 6.6.1, with our DFT code for the band edges and the permittivity, and pydefect 0.10.1 for the correction", "known_error": "This sort of defect wasn't checked systematically, but donors' levels deeper than 0.1 eV were 0.4 eV from measured ones on average, and anion vacancies' 0.6 eV; formation energies were 0.5 eV off for Schottky and Frenkel pairs, nearly all in halides, and a like calculation of neutral oxygen vacancies was 0.8 eV off."}, "notes": ["Charges from +2 to 0 were calculated, in a supercell of 64 atoms whose images lie 12.9 Å apart. There, at one mean-value k-point, away from Γ, VASP relaxed six defect structures with PBEsol, and then, with r²SCAN+rVV10, the best at each charge that the defect held. A relaxation stops, often at its first step in the second functional, once it is predicted to gain under 4 meV more in the first or 8 meV in the second, and that gain is counted. One that runs out of steps may have up to 50 meV left. The size correction (after Kumagai and Oba) uses a static permittivity of 10.5.", "Each charge's spin was chosen in PBEsol, at a k-point that splits degenerate levels, so a higher one may be the true one. Only its likeliest places were calculated, so a lower one may have been missed. Only the nearest neighbours are listed, so longer bonds may be left out.", "The remaining notes are on the crystal's structure and ground state.", "Without spin–orbit coupling, a narrow gap in r²SCAN+rVV10 of a compound of Sb, Te, Hg or Tl can be too wide as well as too narrow.", "With spin–orbit coupling a gap in r²SCAN+rVV10 is usually too narrow, so it needn't be nearer the real one than the gap without."], "caution": "Some of these results are doubtful; see the notes after them.", "structure": {"cell": {"a": 12.924}, "sites": [["Cd", "4a", 0, 0, 0], ["Cd", "24g", 0.0015, 0.25, 0.25], ["Zn", "4b", 0.5, 0.5, 0.5], ["Te", "16e", 0.3804, 0.3804, 0.3804], ["Te", "16e", 0.8749, 0.8749, 0.8749]], "relaxed_in": "r²SCAN+rVV10", "starting_structure": "an ordered model of a disordered alloy, made by putting other elements into a structure from the Materials Project or the Crystallography Open Database and relaxing it with the learned potential PET-OMat"}, "values": {"host_band_gap_eV": 1.61, "stable_charges": [2, 0], "further_charges_may_be_stable": true, "transition_levels": [{"charges": "+2/0", "above_valence_band_eV": 1.18, "below_conduction_band_eV": 0.43}], "formation_energy_with_fermi_level_at_valence_band_top_eV": {"+2": -0.54, "+1": 0.67, "0": 1.81}, "formation_energy_with_fermi_level_in_mid_gap_eV": 1.06, "growth_for_these_energies": {"favours_the_defect": "most", "chemical_potentials_from_elements_at_0_K_eV": {"Cd": 0.0}, "in_equilibrium_with": ["the phases into which the crystal would decompose, in its place", "elemental Cd"]}, "opposite_growth": {"chemical_potentials_from_elements_at_0_K_eV": {"Cd": -1.03}, "in_equilibrium_with": ["the phases into which the crystal would decompose, in its place", "elemental Te", "solid ZnTe from the Materials Project"], "adds_to_formation_energy_eV": 1.03}, "capture_of_a_carrier": {"charge_before": 0, "captures": "hole", "zero_phonon_line_eV": 1.14, "relaxation_energy_eV": 0.28, "mean_phonon_energy_meV": 16, "huang_rhys_factor": 17.1, "classical_barrier_to_nonradiative_capture_eV": 0.66, "emission_peak_if_radiative_eV": 0.86, "emission_width_at_300_K_eV": 0.29}}, "ground_state": {"method": "r²SCAN+rVV10", "program": "our DFT code", "energy_above_hull_meV_per_atom": 7, "magnetic_order": "none"}, "notes_on_the_results": {"notes": ["Aligned by the mean electrostatic potential, HSE06's valence-band top lies 0.22 eV below r²SCAN+rVV10's, and its conduction-band bottom 0.20 eV above r²SCAN+rVV10's, whose gap is 1.18 eV with the supercell's settings. These values leave out spin–orbit coupling, which narrows the ground state's gap by 0.26 eV. Unless it is said below, a deep level stays put while those edges move, so its depth changes by that edge's shift.", "The level (+2/0) takes more than one electron at once, but there the charge +1 lies 0.04 eV higher, so near that a negative U isn't shown.", "At a charge of +2, it has 4 Te at 2.86 Å and 6 Cd at 3.33 to 3.41 Å. At a charge of 0, it has 6 Cd at 3.10 to 3.27 Å and 4 Te at 3.13 to 3.18 Å.", "These energies put the crystal 7 meV per atom above its competing phases of other formulas, which is within the functional's error, so it is taken as level with them, which narrows the chemical potentials' range or fixes them.", "At a charge of 0 the defect can capture a hole from the valence-band top, which frees 1.14 eV. The atoms then move, by 4.2 amu^½ Å in mass-weighted distance, and give 0.28 eV to phonons, so the emission peaks at 0.86 eV. Of that relaxation, 0.04 eV is the correction for the cell's size, mostly for the ions' polarisation beyond it. The motion and its forces are only those within the cell. By the forces that set off that motion, the phonons' mean energy is 16 meV, and so the Huang–Rhys factor is 17. That makes the band 0.16 eV wide at half its height in the cold, and 0.29 eV at 300 K. The two states' parabolas cross 0.66 eV up, which is the classical barrier to capture without light. Any error in HSE06's gap passes into these energies. This capture is at the level (+1/0), 1.14 eV above the valence-band top and 0.47 eV below the conduction-band bottom. That isn't among the levels above, since the state at a charge of +1 misses being stable by 0.04 eV where it comes nearest. In that state, with one unpaired electron and 32% of the atoms' spin on one Cd, it has 4 Te at 3.00 to 3.05 Å and 6 Cd at 3.23 to 3.32 Å. Stiff modes rule the phonons' mean energy, so the Huang–Rhys factor is a lower bound. In our tests in GaN, this method's emission peaks were 0.15 to 0.9 eV too low.", "No run was made at a negative charge, since the search stops where PBEsol shows no level of the defect's own for more electrons, so such a state isn't ruled out.", "With the Fermi level less than 0.27 eV above the valence-band top its energy is below zero, so it would form until it had pushed the Fermi level back.", "The remaining notes are on the crystal's structure and ground state.", "The ground state's band edges weren't searched for again with spin–orbit coupling, so its gap with that may be too wide."]}, "run_times": {"this_property": ["Our DFT code, r²SCAN single point, 2 runs (16 atoms): 9 s (16 k-points) and 15 s (4×4×4 k-mesh) on 4 vCPUs (AMD EPYC).", "Our DFT code, r²SCAN single point with band energies, 3 runs (16 atoms): from 8 s (16 k-points, bands at 2 k-points) to 26 s (16 k-points, bands at 22 k-points) on 4 vCPUs (AMD EPYC), summing to 53 s.", "Our DFT code, HSE06 single point (16 atoms, 3×3×3 k-mesh): 67 s on 16 vCPUs (AMD EPYC).", "Our DFT code, r²SCAN DFPT Γ-point phonons, permittivity and Born charges with their ground state (16 atoms, 4×4×4 k-mesh, 4×4×4 k-mesh for the density and further k-points of its own for the field's response): 3.0 min on 16 vCPUs (AMD EPYC).", "pydefect, finite-size charge corrections, 8 runs: 2 to 3 s each on 4 vCPUs, summing to 18 s.", "Its runs, timed or not, include those on the perfect crystal, and any on an element, but not those behind its hull of competing phases."]}}